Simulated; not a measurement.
{"formula": "Ba2Zn2AsPO", "space_group": "Cm", "property": "band gap's change with temperature", "method": {"name": "the non-adiabatic theory of Allen, Heine and Cardona, with r²SCAN's electrons and harmonic phonons from displaced atoms in a supercell", "program": "VASP 6.6.1, with our DFT code for the Born charges, the electronic permittivity and the expansion's effect on the gap; UPET 0.3.1 for the learned potentials; phonopy 4.13.0 to test the phonons; and our own scripts for the force constants, the longest polar waves, Fröhlich's estimate and the expansion", "known_error": "In our tests on tetrahedral group IV, III–V and II–VI semiconductors, 12 slopes near 300 K were typically 12% off measurement, mostly too gentle, and 15 zero-point shifts 40% off (most against the values in Miglio et al., arXiv:2011.12765), mostly too large in size, but other crystals may err far more: in LiH the method missed nearly all of the gap's measured fall from 0 to 300 K."}, "notes": ["Each shift, and each change of the cell, is from the static crystal, whose atoms are at rest. A band edge's shift is positive upward in energy. The edges' wave vectors are the ground state's, and a real or warm crystal may order its valleys otherwise. Excitons, spin–orbit coupling and the phonons' anharmonicity are left out.", "The thermal expansion is by the quasi-harmonic approximation to first order, in the learned potential PET-OMAD, on a structure that the potential relaxed and DFT didn't. Its strains are put on the cell that is given, and DFT gives their effect on the gap.", "The phonons were calculated in one supercell, of 56 atoms and with one wave vector for its electrons, and interpolated to a mesh of 20×20×10, with a correction for longer polar waves.", "A broadening of the levels by 20 meV leaves the polar phonons' part of the slope unsure by about 20%, and usually too steep.", "The interpolation has the atoms' dipoles but not their quadrupoles, which overstates the piezoelectric coupling to sound, and can steepen the gap's fall by a few hundredths of a meV/K.", "Fröhlich's binding, αħω, is what the field of the polar phonons alone would give a carrier at its band edge, and is only for comparison. Its mass is the square of the mean of √m over directions and over the edge's bands, a polar phonon's energy from the edge.", "A band edge's k is in the reciprocal vectors of the cell that is given.", "The remaining notes are on the crystal's structure and ground state.", "The gap of an oxide of Zn, Cd, In or tetravalent Sn in r²SCAN is often half the real one."], "caution": "Some of these results are doubtful; see the notes after them.", "structure": {"cell": {"a": 12.127, "b": 4.076, "c": 7.43, "beta": 122.44}, "sites": [["Ba", "2a", 0, 0, 0], ["Ba", "2a", 0.0906, 0, 0.5762], ["Zn", "2a", 0.3505, 0, 0.1974], ["Zn", "2a", 0.7364, 0, 0.3608], ["As", "2a", 0.355, 0, 0.5588], ["P", "2a", 0.7386, 0, 0.023], ["O", "2a", 0.5437, 0, 0.2831]], "relaxed_in": "r²SCAN", "starting_structure": "a calculated one from the Open Quantum Materials Database"}, "values": {"slope_at_300_K_meV_per_K": null, "zero_point_shift_meV": null, "shift_at_300_K_meV": null, "change_from_0_to_300_K_meV": null, "band_gap_at_300_K_in_r²SCAN_eV": null, "by_vibrations_at_a_fixed_lattice": {"slope_at_300_K_meV_per_K": -0.2, "zero_point_shift_meV": -84, "shift_at_300_K_meV": -117}, "valence_edge_at_a_fixed_lattice": {"at": "Γ", "slope_at_300_K_meV_per_K": 0.15, "zero_point_shift_meV": 51, "shift_at_300_K_meV": 78}, "conduction_edge_at_a_fixed_lattice": {"at": "the zone-boundary point k = (1, 0, 0)", "slope_at_300_K_meV_per_K": -0.04, "zero_point_shift_meV": -33, "shift_at_300_K_meV": -39}, "frohlich_coupling": {"hole": 1.4, "electron": 1.1}, "frohlich_binding_meV": {"hole": 43, "electron": 33}, "frohlich_mass_m_e": {"hole": 0.67, "electron": 0.38}, "mean_electronic_permittivity": 8.0, "mean_static_permittivity": 22.1, "mean_polar_phonon_meV": 32, "mean_phonon_meV": 20, "rms_displacement_along_one_axis_pm": {"O": {"0 K": 6.6, "300 K": 10.5}, "P": {"0 K": 5.2, "300 K": 9.1}, "Zn": {"0 K": 4.6, "300 K": 9.9}, "As": {"0 K": 4.2, "300 K": 8.9}, "Ba": {"0 K": 4.0, "300 K": 10.2}}}, "ground_state": {"method": "r²SCAN", "program": "our DFT code", "energy_above_hull_meV_per_atom": 37, "band_gap_eV": 1.15, "magnetic_order": "none"}, "notes_on_the_results": {"notes": ["The expansion changes the volume by +0.59% at 0 K and +1.63% at 300 K, by which temperature it has changed a by +0.59%, b by +0.66% and c by +0.66%.", "That would move the gap by −3 meV at 0 K and −29 meV at 300 K, with a slope of −0.100 meV/K.", "A second learned potential, PET-MAD, gives its own expansion, likewise of a structure that it relaxed, which moves the gap by +8 meV at 0 K and +15 meV at 300 K, with a slope of +0.030 meV/K.", "The two potentials differ too much for either to be trusted.", "With that expansion the gap's shifts at 0 and 300 K would be −87 and −146 meV, with a slope of −0.298 meV/K. Those totals are too unsure to be among the values, and the shifts at a fixed lattice aren't those of a real crystal.", "Halving that mesh moves the shifts at 0 and 300 K by 18 and 10 meV, and the slope by 0.04 meV/K.", "Another valley lies close to the valence edge, and may shift differently.", "In VASP's runs for the vibrations, the gap between the wave vectors of the ground state's edges is 1.15 eV before any shift."]}, "run_times": {"this_property": ["Our DFT code, r²SCAN single point, 8 runs (7 atoms): from 17 s (144 k-points) to 28 s (240 k-points) on 4 vCPUs (Intel Xeon), summing to 3.3 min.", "Our DFT code, r²SCAN DFPT permittivity and Born charges with their ground state (7 atoms, 144 k-points, 735-point k-mesh for the density and further k-points of its own for the field's response): 88 s on 16 vCPUs (AMD EPYC).", "The learned potential PET-OMAD, relaxation, and quasi-harmonic phonons in supercells (7-atom unit cell): 98 s on 4 vCPUs (AMD EPYC).", "Our DFT code, r²SCAN single point with band energies, 9 runs (7 atoms, 60 k-points): from 8 s (bands at 11 k-points) to 24 s (bands at 74 k-points) on 4 vCPUs, summing to 2.8 min.", "The learned potential PET-MAD, relaxation, and quasi-harmonic phonons in supercells (7-atom unit cell): 1.7 min on 4 vCPUs (AMD EPYC)."]}}